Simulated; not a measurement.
{"formula": "Y3Zr2NbN6", "space_group": "C2/m", "property": "Bader charges", "method": {"name": "r²SCAN, with Bader's analysis of the density", "program": "our DFT code", "known_error": "In our tests on over 100 crystals, our DFT code's and VASP's mean charges of an element differed by 0.01 e in the median, and by about 0.3 e at most, in perchlorates, where our DFT code's match a calculation with all the electrons."}, "notes": ["A Bader charge is not an oxidation state: in a salt it's usually smaller, and in an alloy it also counts how the atoms share the space.", "Our own script averages the atoms' charges, and gives any maximum of the density on a bond between two like atoms of a non-metal or metalloid to those atoms.", "Electrons between the atoms, as in an electride, count as an atom's unless the density has a maximum there."], "values": {"mean_charges_e": {"Y": 1.82, "Zr": 2.13, "Nb": 1.84, "N": -1.93}, "mean_basin_volumes_Å3": {"Y": 12.6, "Zr": 11.3, "Nb": 12.5, "N": 13.6}}, "structure": {"cell": {"a": 5.714, "b": 9.898, "c": 5.782, "beta": 109.23}, "sites": [["Y", "2a", 0, 0, 0], ["Y", "4g", 0, 0.3342, 0], ["Zr", "4h", 0, 0.167, 0.5], ["Nb", "2d", 0, 0.5, 0.5], ["N", "4i", 0.2429, 0, 0.7318], ["N", "8j", 0.2435, 0.333, 0.73]], "relaxed_in": "r²SCAN", "starting_structure": "a calculated one from the Alexandria database"}, "ground_state": {"method": "r²SCAN", "program": "our DFT code", "energy_above_hull_meV_per_atom": 40, "magnetic_order": "none"}, "run_times": {"this_property": ["Our DFT code, r²SCAN single point with Bader charges (12 atoms, 640 k-points): 7 s on 16 vCPUs (AMD EPYC)."]}}